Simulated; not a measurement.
{"formula": "AlTi4N3", "space_group": "P6_3/mmc", "property": "lattice thermal conductivity", "of": {"temperature_K": 300}, "method": {"name": "the phonons' Boltzmann equation with three-phonon, four-phonon and isotope scattering but none by electrons, and wave-like tunnelling between branches, on forces from r²SCAN", "program": "The DFT code, phono3py 4.13 and FourPhonon 1.3, with our own scripts for the force constants", "known_error": "In our test on six metals, against the lattice's part in published calculations that have the electrons' scattering, three came within 15% and three were about 2 to 4 times too high, and four carbides and nitrides that we checked for their high values were 4 to 9 times too high."}, "notes": ["The crystal is taken as perfectly ordered, and any mixing of its elements on one kind of site, as in a solid solution, would usually lower the conductivity, and greatly if their masses differ widely.", "The conductivity is a mean over directions, for the perfect lattice as it is at 0 K, whether or not that survives to this temperature.", "The force constants were fitted to the forces in 54 randomly displaced supercells, without the long-range forces of Born charges, which need a gap.", "In r²SCAN the crystal has no gap, or one of under 0.1 eV. Heat that electrons carry, which is most of a good metal's, is left out, and so is their scattering of phonons. In our test, InAs, InSb and black phosphorus, whose calculated gaps are under 0.1 eV, came within 13% of their measured conductivities. Cu, TiC and θ-TaN came within 15% of the lattice's part in published calculations that have that scattering, but W was 4 times as high. Al was about 2 to 3.5 times as high as published even without it.", "The strongest bonds set the cubic forces' share, which says little of a loosely held atom.", "The carriers' medians are weighted by the heat that each mode carries, and that of the free path needn't be the product of the other two. These medians follow whichever modes still carry the heat, so more scattering can raise them.", "The carriers' speed along a direction is only its part that way, and the figures that name no direction are of the mean.", "Branches are counted from the lowest at each wavevector.", "The phonons' mesh has 507 wavevectors, and a listed mode's share of the heat is that of all its equivalent wavevectors together. The modes nearest Γ also stand for the longer waves that the mesh misses, so their shares, and those of the lowest frequencies, depend on the mesh.", "Tunnelling between branches is in the conductivity, and is left out of the shares of the heat and of the medians. Tunnelling isn't calculated again for any figure in grains, with one isotope or without four-phonon scattering.", "The grains' walls are taken to scatter every phonon.", "The heat capacity and the diffusivity too are the vibrations' alone.", "The supercells' electrons are smeared by 0.2 eV, which weakens any anomaly that comes from the Fermi surface.", "Wavevectors q are in the reciprocal axes of the conventional cell."], "caution": "The crystal's structure or ground state is in some doubt; see the notes after the results.", "values": {"conductivity_W_per_m_K": 32, "conductivity_by_axis_W_per_m_K": {"a": 40, "b": 40, "c": 16}, "isotopically_pure_conductivity_W_per_m_K": 34, "conductivity_in_100_nm_grains_W_per_m_K": 19, "lattice_thermal_diffusivity_mm2_per_s": 12, "isochoric_heat_capacity_MJ_per_m3_K": 2.76, "heat_carriers": {"median_free_path_nm": 51, "median_speed_km_per_s": 4.0, "median_lifetime_ps": 14, "percent_of_heat_capacity_that_carries_half_the_heat": 2.9}, "heat_carriers_along_the_best_direction": {"median_speed_km_per_s": 3.1, "median_lifetime_ps": 14, "percent_of_heat_capacity_that_carries_half_the_heat": 2.0}, "heat_carriers_along_the_worst_direction": {"median_speed_km_per_s": 3.3, "median_lifetime_ps": 17, "percent_of_heat_capacity_that_carries_half_the_heat": 0.6}, "frequency_below_which_heat_is_carried_cm-1": {"50%": 174, "90%": 263}, "percent_of_heat_by_frequency_cm-1": {"0 to 50": 3, "50 to 100": 19, "100 to 150": 19, "150 to 200": 25, "200 to 250": 21, "250 to 300": 9, "over 300": 4}, "percent_of_heat_by_branch": {"1": 9, "2": 9, "3": 7, "4": 5, "5": 15, "6": 7, "7 to 48": 47}, "modes_that_carry_the_most_heat": [{"branch": 5, "at": "q = (1/13, 0, 1/3)", "equivalent_wavevectors": 12, "frequency_cm-1": 101, "speed_km_per_s": 8.6, "lifetime_ps": 21, "percent_of_heat": 5.0}, {"branch": 5, "at": "q = (1/13, 0, 0)", "equivalent_wavevectors": 6, "frequency_cm-1": 92, "speed_km_per_s": 8.8, "lifetime_ps": 32, "percent_of_heat": 4.7}, {"branch": 1, "at": "q = (1/13, 0, 1/3)", "equivalent_wavevectors": 12, "frequency_cm-1": 62, "speed_km_per_s": 5.4, "lifetime_ps": 28, "percent_of_heat": 2.6}, {"branch": 2, "at": "q = (1/13, 0, 1/3)", "equivalent_wavevectors": 12, "frequency_cm-1": 64, "speed_km_per_s": 5.6, "lifetime_ps": 25, "percent_of_heat": 2.5}, {"branch": 9, "at": "q = (2/13, 0, 1/3)", "equivalent_wavevectors": 12, "frequency_cm-1": 177, "speed_km_per_s": 6.6, "lifetime_ps": 24, "percent_of_heat": 2.0}, {"branch": 3, "at": "q = (0, 0, 1/3)", "equivalent_wavevectors": 2, "frequency_cm-1": 43, "speed_km_per_s": 8.8, "lifetime_ps": 87, "percent_of_heat": 1.8}, {"branch": 2, "at": "q = (1/13, 0, 0)", "equivalent_wavevectors": 6, "frequency_cm-1": 59, "speed_km_per_s": 5.8, "lifetime_ps": 25, "percent_of_heat": 1.6}, {"branch": 9, "at": "q = (1/13, 1/13, 1/3)", "equivalent_wavevectors": 12, "frequency_cm-1": 159, "speed_km_per_s": 5.7, "lifetime_ps": 22, "percent_of_heat": 1.5}], "heat_capacity_weighted_anharmonic_linewidth_percent_of_frequency": 0.48, "cubic_forces_at_classical_thermal_displacements_percent_of_harmonic": 13, "four_phonon_percent_of_heat_carrying_phonons_scattering": 6, "tunnelling_percent_of_conductivity": 1}, "measured": ["Measured: thermal conductivity 12 W/(m K) (ceramic)."], "structure": {"cell": {"a": 2.98, "c": 23.405}, "sites": [["Al", "2c", "1/3", "2/3", 0.25], ["Ti", "4e", 0, 0, 0.1544], ["Ti", "4f", "1/3", "2/3", 0.0539], ["N", "2a", 0, 0, 0], ["N", "4f", "1/3", "2/3", 0.6052]], "relaxed_in": "r²SCAN", "starting_structure": "a measured one from the Crystallography Open Database"}, "ground_state": {"method": "r²SCAN", "program": "dft", "energy_above_hull_meV_per_atom": 0, "magnetic_order": "none"}, "notes_on_the_results": {"notes": ["The conductivity would be 7% higher without four-phonon scattering, and 1% lower in the relaxation-time approximation.", "Our own correction for the longest sound waves, which phono3py's mesh samples poorly, gives 8% of the conductivity.", "A separate calculation of its harmonic spectrum, by frozen waves, found no imaginary mode at its own wavevectors.", "The remaining notes are on the crystal's structure and ground state.", "The ground state's bands, in r²SCAN, touch or overlap only slightly, and that functional can close a real gap."]}, "run_times": {"this_property": ["Drawing of randomly displaced supercells: 2 s on 4 vCPUs (AMD EPYC).", "r²SCAN single point, 58 runs: from 13 s (48 atoms, 25 k-points) to 3.9 min (80 atoms, 70 k-points) on 16 vCPUs, summing to 51 min.", "phono3py and FourPhonon, phonon Boltzmann transport with three-phonon scattering and randomly sampled four-phonon processes, after a fit of force constants to given forces (16 atoms, 507 three-phonon q-points): 4.8 min on 16 vCPUs (AMD EPYC).", "Together these used 15 vCPU-hours."]}}